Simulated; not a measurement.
{"formula": "Cs2AgPuI6", "space_group": "C2/m", "property": "magnetic ground state among collinear orders", "method": {"name": "r²SCAN+U (U = 1 eV on Pu)", "program": "dft", "known_error": "Our tests don't give its error for the magnetic order of a compound of Np or Pu, and it can choose the wrong order, or give one to a crystal that really has none."}, "notes": ["The moments are spins alone, and a site's is that within a sphere whose radius is about 0.4 of its atom's shortest bond.", "The values with spin–orbit coupling rest on a further run, with no atom moved and the spins started along c. All the others leave it out. A small change in an actinide's spin doesn't show that the coupling matters little.", "The moments on plutonium are the spins alone, without the orbital moment, which opposes the spin and is usually as large or larger. The real moments on plutonium, and their order, may be quite different, or they may vanish. With five 5f electrons plutonium's real moment is about 1 μB at most, and with six it is zero, so a larger spin here doesn't mean a larger real moment."], "caution": "Some of these results are doubtful; see the notes after them.", "values": {"magnetic_order": "antiferromagnetic", "kind_of_order_is_decided_in_this_method": false, "net_moment_μB_per_formula_unit": 0.0, "site_moments_μB": {"Pu": [4.92, -4.92]}, "with_spin_orbit": {"sizes_of_spin_moments_μB": {"Pu": 4.75}}, "without_it_on_the_same_k_points": {"sizes_of_spin_moments_μB": {"Pu": 4.92}}, "list_of_orders": [{"order": "the ground state's order (spins opposed in none of the Pu–Pu pairs at 7.25 Å and all at 8.48 Å)", "energy_meV_per_magnetic_atom": -0.4}, {"order": "spins opposed in none of the Pu–Pu pairs at 7.25 Å and half at 8.48 Å", "energy_meV_per_magnetic_atom": -0.3}, {"order": "spins opposed in all of the Pu–Pu pairs at 7.25 Å and all at 8.48 Å", "energy_meV_per_magnetic_atom": -0.3}, {"order": "spins opposed in all of the Pu–Pu pairs at 7.25 Å and half at 8.48 Å", "energy_meV_per_magnetic_atom": -0.2}, {"order": "parallel spins", "energy_meV_per_magnetic_atom": 0}]}, "structure": {"cell": {"a": 14.649, "b": 8.545, "c": 7.249, "beta": 94.56}, "sites": [["Cs", "4i", 0.3372, 0, 0.2528], ["Ag", "2a", 0, 0, 0], ["Pu", "2c", 0, 0, 0.5], ["I", "4i", 0.1682, 0, 0.7893], ["I", "8j", 0.0874, 0.2548, 0.2666]], "relaxed_in": "r²SCAN+U (U = 1 eV on Pu)", "starting_structure": "a calculated one from the Alexandria database"}, "ground_state": {"method": "r²SCAN+U", "program": "dft", "energy_above_hull_meV_per_atom": 0}, "notes_on_the_results": {"notes": ["By their coarse meshes of k-points, the list's energies can be several meV off.", "The crystal's relaxation began in space group P-3m1 with 10 atoms in the primitive cell, and didn't keep that symmetry.", "The magnetic order is undecided, since the lowest states are too close to rank with confidence. One of them has a net moment of 5.0 μB per formula unit, and the values are for another. Spins are parallel out to 7.25 Å, and opposed in all of the Pu–Pu pairs at 8.48 Å and in none at 8.55 Å. The spins form alternating (100) layers, 7.3 Å apart. With its spins parallel, the net moment is 5.00 μB per formula unit, which counts the spin outside the spheres too. The spins lie 7.2 Å or more apart and hardly couple, so they would be paramagnetic at all but the lowest temperatures.", "This is the lowest state found from six collinear starts. The list's distances and energies, per Pu, are from rougher runs with fewer k-points, on the structure relaxed from parallel spins. With the full k-points, and relaxed only where that promised a gain, this state lies 0.3 meV per Pu below parallel spins. Relaxing this order promised next to no gain, so its structure is the one to which the parallel start relaxed. In the rougher runs, an opposed order at −0.2 meV per Pu has a gap in r²SCAN+U that is 0.08 eV wider than parallel spins'. The list leaves out further states, from +0.1 up.", "The electrons with a U may settle in several states, and this is the lowest that a search found in this cell. The orbitals with a U have less symmetry than the starting structure, and the atoms were free to follow. An order of f orbitals can distort a crystal far more here than it really does."]}}